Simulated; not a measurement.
{"formula": "Co2NiAl", "space_group": "I-4m2", "property": "Bader charges", "method": {"name": "r²SCAN, with Bader's analysis of the density", "program": "our DFT code", "known_error": "In our tests on over 100 crystals, our DFT code's and VASP's mean charges of an element differed by 0.01 e in the median, and by about 0.3 e at most, in perchlorates, where our DFT code's match a calculation with all the electrons."}, "notes": ["Sites are numbered by element in the order of the structure's list, and are given only where an element's atoms differ by 0.05 e or more.", "A Bader charge is not an oxidation state: in a salt it's usually smaller, and in an alloy it also counts how the atoms share the space.", "Our own script averages the atoms' charges, and gives any maximum of the density on a bond between two like atoms of a non-metal or metalloid to those atoms.", "Electrons between the atoms, as in an electride, count as an atom's unless the density has a maximum there.", "The remaining notes are on the crystal's structure and ground state.", "r²SCAN puts the magnetic metals Cr, Fe and Co too low in energy beside many of their compounds, so one that has been made can seem unstable, most of all where that element is among its competing phases.", "r²SCAN can give a metal moments that are too large, or that the real one lacks, and can choose the wrong order."], "caution": "The crystal's structure or ground state is in some doubt; see the notes after the results.", "values": {"mean_charges_e": {"Co": -0.42, "Ni": -1.05, "Al": 1.89}, "charges_of_unlike_sites_e": {"Co1": -0.82, "Co2": -0.01}, "mean_basin_volumes_Å3": {"Co": 12.8, "Ni": 14.4, "Al": 5.6}}, "structure": {"cell": {"a": 3.985, "c": 5.754}, "sites": [["Co", "2a", 0, 0, 0], ["Co", "2c", 0, 0.5, 0.25], ["Ni", "2b", 0, 0, 0.5], ["Al", "2d", 0, 0.5, 0.75]], "relaxed_in": "r²SCAN", "starting_structure": "a calculated one from the Alexandria database"}, "ground_state": {"method": "r²SCAN", "program": "our DFT code", "energy_above_hull_meV_per_atom": 91, "magnetic_order": "ferromagnetic"}, "notes_on_the_results": {"notes": ["The remaining notes are on the crystal's structure and ground state.", "The crystal's relaxation moved far from the starting structure.", "The crystal's structure is within 0.1 Å of space group F-43m."]}, "run_times": {"this_property": ["Our DFT code, r²SCAN single point with Bader charges (4 atoms, 17×17×17 k-mesh, spin-polarised): 33 s on 16 vCPUs (Intel Xeon)."]}}